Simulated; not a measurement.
{"formula": "HfTi2PdN", "space_group": "P4/mmm", "property": "optical response and colour of a metal", "method": {"name": "r²SCAN", "program": "dft", "known_error": "In our tests on 21 metals, its reflectance near 633 nm missed the measured one by 4 percentage points in the median, but by 19 to 28 in copper, TiN and AuAl₂, and in an earlier test by 38 in VN."}, "notes": ["The spectrum is that of independent particles, without local fields or spin–orbit coupling. The free electrons' damping isn't calculated, but taken as 0.1 eV. The transitions between bands are smeared by 0.1 eV, and their lifetimes, which would smooth peaks and dips, are left out.", "A reflectance is a flat surface's at normal incidence, and the colour is that of its mirror reflection in daylight. They and ε are means over polarisations. The film is free-standing and has that mean ε, and the sunlight is AM1.5G. The sphere is far smaller than the wavelength, and a value for a range is a mean over photon energy. The dip is the lowest clear local minimum from 390 to 750 nm, and its place is only rough.", "The lowest plasmon is taken as the first energy at which ε₁ rises through zero with an ε₂ under 2, or under 5 if that zero is sharp. The strongest peak of energy loss can lie far higher. Over 8 eV ε₁ often grazes zero, so the plasmon can be many eV wide, and another zero could have counted. Its energy hasn't been tested against measurement."], "structure": {"cell": {"a": 4.102, "c": 4.369}, "sites": [["Hf", "1a", 0, 0, 0], ["Ti", "2e", 0, 0.5, 0.5], ["Pd", "1c", 0.5, 0.5, 0], ["N", "1b", 0, 0, 0.5]], "relaxed_in": "r²SCAN", "starting_structure": "a calculated one from the Alexandria database"}, "values": {"unscreened_plasma_energy_of_free_electrons_eV": 3.28, "least_unscreened_plasma_energy_over_polarisations_eV": 3.17, "polarisation_of_plasmon_and_onset": "none, as they are those of the mean ε", "lowest_plasmon_eV": 10.86, "interband_onset_eV": null, "reflectance_percent": {"450 nm": 51, "550 nm": 48, "633 nm": 49, "650 nm": 50}, "permittivity_at_633_nm": {"ε1": 2.3, "ε2": 18}, "dip_in_reflectance": {"wavelength_nm": 570, "reflectance_percent": 46}, "interband_ε2": {"0.5 eV": 35, "0.75 eV": 29, "1 eV": 26, "1.25 eV": 26, "1.5 eV": 26, "2 eV": 17, "3 eV": 10, "5 eV": 9.4}, "colour_CIELAB": {"L*": 76, "a*": -2, "b*": -2, "C*": 3}, "sunlight_absorbed_by_an_opaque_piece_percent": 47, "daylight_through_a_10_nm_film_percent": 25, "width_of_hyperbolic_range_eV": 0.0, "absorption_of_a_small_sphere_in_water_um2_per_um3": {"400 to 700 nm": 16, "700 to 1350 nm": 5.0}, "mean_interband_ε2_from_800_to_2500_nm": 28}, "ground_state": {"method": "r²SCAN", "program": "dft", "energy_above_hull_meV_per_atom": 62, "magnetic_order": "none"}, "notes_on_the_results": {"notes": ["The free electrons' plasma energy is 3.28 eV (3.3 across c and 3.2 along c). The mean ε₁ first rises through zero at 0.64 eV, but with an ε₂ of 34 that is too damped to count as a plasmon. The lowest zero that is sharp, or has little loss, is the plasmon at 10.86 eV.", "Up to 8 eV, the mean ε₂ of the transitions between bands has local peaks of 21 at 2.4 eV and 12 at 4.2 eV. It is already over 1 at 0.3 eV, the lowest energy that is looked at, so no onset is given. A clear window, in which it stays under 1 just above the plasmon, is looked for only where the plasmon lies under 5 eV.", "At 633 nm, by axis, ε is 3.7 + 16i across c and −0.52 + 21i along c. Depending on the polarisation, it reflects 46% across c and 55% along c, a contrast of 9 points.", "Between 0.5 and 5 eV, a small sphere of it in water absorbs with its most prominent peak at 3.12 eV, where its cross-section for each volume is 31 μm² per μm³ and ε is 0.73 + 7.0i for the polarisation that absorbs most. By 5 eV that cross-section has risen further, to 52. The sphere's plasmon needs ε₁ near −3.5 and a small ε₂.", "From 4.57 eV to 4.94 eV, ε₁ is negative for one polarisation and positive for another, and that is the widest of several such stretches. But to count as hyperbolic it has to be larger in size than ε₂ in both, and no such range is 0.05 eV wide. Within that stretch it comes nearest at 4.72 eV, where ε is −2.0 + 10i across c and 2.6 + 8.8i along c."]}, "run_times": {"this_property": ["r²SCAN single point with independent-particle optics (5 atoms, 768 k-points, 384-point k-mesh for the optics, 81 bands, k·p interpolation between the k-points): 47 s on 4 vCPUs (AMD EPYC)."]}}